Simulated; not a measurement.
{"formula": "MnH2Se2O8", "space_group": "P2_1/c", "property": "refractive index and optical absorption", "method": {"name": "r²SCAN+U by independent particles, moved to HSE06's gap, without excitons, local fields, phonons or spin–orbit coupling", "program": "dft", "known_error": "We have no test on magnets, and in our tests on 54 other crystals with direct gaps over 1.2 eV, it missed the refractive index measured below the gap by 3% on average."}, "notes": ["In a magnet one shift for all transitions is crude, and those within an ion's own shell, which colour many such crystals, are missing.", "The onsets share the error of HSE06's gap. In our tests on eight chalcogenides of divalent manganese, HSE06 missed the measured gap by 0.3 eV on average, and was about 1 eV too narrow in the one oxide.", "The remaining notes are on the crystal's structure and ground state.", "In our tests on oxides of divalent Mn or Ni, the gap in r²SCAN with a U was mostly too narrow, by up to 1.8 eV.", "r²SCAN+U can choose the wrong magnetic order, or give one to a crystal that really has none."], "structure": {"cell": {"a": 6.894, "b": 10.453, "c": 9.908, "beta": 109.96}, "sites": [["Mn", "4e", 0.1342, 0.0278, 0.3031], ["H", "4e", 0.3, 0.037, 0.8989], ["H", "4e", 0.3104, 0.7124, 0.6938], ["Se", "4e", 0.1301, 0.1805, 0.9863], ["Se", "4e", 0.3411, 0.581, 0.1477], ["O", "4e", 0.0722, 0.6325, 0.6496], ["O", "4e", 0.0941, 0.1679, 0.1389], ["O", "4e", 0.1974, 0.6029, 0.9809], ["O", "4e", 0.1997, 0.5263, 0.2399], ["O", "4e", 0.2046, 0.177, 0.4608], ["O", "4e", 0.3267, 0.0757, 0.9963], ["O", "4e", 0.4311, 0.7294, 0.2158], ["O", "4e", 0.4518, 0.5029, 0.8226]], "relaxed_in": "r²SCAN+U (U = 1.7 eV on Mn)", "starting_structure": "a measured one from the Crystallography Open Database"}, "values": {"refractive_index_at_long_wavelengths": 1.7, "electronic_permittivity": 2.91, "refractive_index_at_589_nm": 1.73, "refractive_index_at_589_nm_by_polarisation": {"along b": 1.71, "at 20° from a": 1.73, "at 40° from c": 1.75}, "birefringence_at_long_wavelengths": 0.04, "birefringence_at_589_nm": 0.042, "abbe_number": 38, "onset_of_direct_absorption_at_1_per_μm_eV": 4.49, "onset_above_band_gap_eV": 0.57, "onset_of_direct_absorption_at_10_per_μm_eV": 5.16, "direct_absorption_at_589_nm_per_μm": 0, "efficiency_of_an_ideal_solar_cell_0.5_μm_thick_by_direct_absorption_percent": 0.0}, "ground_state": {"method": "r²SCAN+U", "program": "dft", "energy_above_hull_meV_per_atom": 30, "magnetic_order": "antiferromagnetic"}, "notes_on_the_results": {"notes": ["Every transition is moved up by 1.11 eV, which makes the least direct gap 3.92 eV, as in HSE06. That is also its band gap, to within 0.02 eV.", "The transition across r²SCAN+U's least direct gap is forbidden or nearly so: its Kane energy 2|p|²/m is under 0.01 eV. The first transition at that point whose mean Kane energy is 1 eV or more lies 2.22 eV higher.", "Direct absorption that is under 1 per μm, but can still matter in a thick piece, begins at the least direct gap of 3.92 eV.", "Some polarisation reaches 1 per μm at 4.42 eV, and at 4.58 eV all of them do, a spread of 0.16 eV. The first polarisation lies at 18° from c and the last along b, 90° apart.", "Up to 11 eV, the mean ε₂, smoothed by 0.1 eV, has peaks of 1.3 at 5.5 eV, 2.3 at 7.9 eV and 3.0 at 10.1 eV."]}, "run_times": {"this_property": ["HSE06 single point (104 atoms, 4 k-points, spin-polarised): 77 s on 32 vCPUs (AMD EPYC).", "r²SCAN+U single point with independent-particle optics (104 atoms, 30 k-points, 721 bands, k·p interpolation between the k-points, spin-polarised): 9.2 min on 16 vCPUs (AMD EPYC).", "r²SCAN+U single point with independent-particle optics (104 atoms, 30 k-points, 1 k-point for the optics, 197 empty bands, spin-polarised): 9.7 min on 16 vCPUs (AMD EPYC).", "Together these used 5.7 vCPU-hours."]}}